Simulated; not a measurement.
{"material": "amorphous Si₀.₆B₀.₄O₁.₈ on monolayer WS₂", "family": "amorphous insulators on monolayer channels", "design": {"channel": "WS2", "host": "Si", "guest": "B", "share": 0.4, "nitrogen": 0}, "what": "one cell of amorphous Si₀.₆B₀.₄O₁.₈", "formula": "B18O81Si27", "method": "Quenched from the melt with the learned potential PET-MAD, which also gave the vibrations, and relaxed with its cell in r²SCAN (our DFT code). The gap with vibrations is from one snapshot, so its difference from the gap at rest is noisy. A gap is at Γ. It passes over one filled level for every 20 anions, and up to as many empty ones that are spread over fewer than ten atoms. The optical permittivity is from r²SCAN in VASP.", "check_against_measurements": {"summary": "This method failed its check, against 20 barriers for holes by photoemission on MoS₂ and WS₂ of one or more layers. A change of insulator was 1.31 eV off (root mean square), where 0.5 was allowed and predicting no change gives 1.28. The values were 1.0 eV off, and the worst, one each of TiO₂ and ZnO, 2.5 eV. Three changes of channel on silica were 0.95 eV off, against 0.57. Six conduction edges by internal photoemission were from 0.4 eV too low to 1.4 eV too high. These figures are from before hydrogen was tethered to the anions in the melt. The channel's gap, which the barrier for electrons subtracts, is unchecked, as are the density, the permittivity and the bonds.", "properties": {}}, "caveats": ["By our own rule, a cell is partly crystallised if its cations' strongest Bragg peak is over half a perfect crystal's. Glassy ones have 0.15 to 0.4 of it, and some lie between.", "The hybrid's gaps of these glasses can miss those of real films by about 2 eV either way. Silica's is 9.9 eV against a measured 8.9 (Afanas'ev and Stesmans, 2000)."], "quench_ps": 13.8, "partly_crystallised": false, "density_g_cm3": 2.006, "optical_permittivity_zz": 2.072, "gap_ev": {"r2scan": 6.353, "hse06": 7.446, "dielectric_dependent_pbe0": 10.619, "dielectric_dependent_pbe0_with_vibrations": 10.113}, "cations": {"B": {"anions_around": 3.0, "median_bond_angstrom": 1.367}, "Si": {"anions_around": 4.0, "median_bond_angstrom": 1.619}}, "largest_force_left_ev_angstrom": 0.054, "structure_from_learned_potential": {"lattice_angstrom": [[12.294, 0.0, 0.0], [0.0, 12.294, 0.0], [0.0, 0.0, 12.294]], "sites_fractional": [["Si", 0.6831, 0.4153, 0.9687], ["O", 0.3419, 0.0626, 0.5161], ["Si", 0.5949, 0.5066, 0.29], ["O", 0.3211, 0.1197, 0.8679], ["O", 0.3584, 0.5233, 0.0325], ["O", 0.5844, 0.8733, 0.8176], ["B", 0.9582, 0.686, 0.1629], ["O", 0.2825, 0.8082, 0.2466], ["O", 0.2311, 0.9811, 0.1865], ["O", 0.0762, 0.0761, 0.0721], ["Si", 0.2598, 0.5423, 0.3494], ["Si", 0.4347, 0.1534, 0.9223], ["O", 0.6088, 0.3055, 0.6191], ["O", 0.2263, 0.8958, 0.5885], ["Si", 0.1893, 0.6676, 0.8032], ["Si", 0.5355, 0.7748, 0.0637], ["B", 0.9849, 0.8111, 0.3258], ["O", 0.5188, 0.8545, 0.6221], ["O", 0.2306, 0.9407, 0.3764], ["O", 0.5479, 0.5254, 0.4103], ["Si", 0.5924, 0.7942, 0.7141], ["Si", 0.1633, 0.093, 0.1701], ["O", 0.5513, 0.6711, 0.7364], ["B", 0.2487, 0.9103, 0.2707], ["O", 0.8501, 0.2371, 0.2139], ["O", 0.2457, 0.1935, 0.1473], ["O", 0.196, 0.6815, 0.5444], ["O", 0.7192, 0.2281, 0.3836], ["O", 0.1588, 0.5788, 0.7099], ["O", 0.7306, 0.9757, 0.9326], ["O", 0.8886, 0.6507, 0.9251], ["Si", 0.7289, 0.7075, 0.1993], ["O", 0.8386, 0.9438, 0.1186], ["O", 0.2955, 0.2456, 0.4827], ["O", 0.7455, 0.5298, 0.955], ["Si", 0.5275, 0.5494, 0.6912], ["O", 0.5257, 0.7209, 0.4852], ["O", 0.4564, 0.272, 0.8691], ["O", 0.835, 0.5367, 0.781], ["O", 0.3772, 0.3333, 0.1312], ["O", 0.6408, 0.4939, 0.6517], ["B", 0.6439, 0.3083, 0.3711], ["Si", 0.0715, 0.1145, 0.6293], ["O", 0.6592, 0.3906, 0.2974], ["O", 0.8875, 0.3476, 0.8608], ["Si", 0.6005, 0.9573, 0.9166], ["Si", 0.4645, 0.6053, 0.4702], ["Si", 0.0059, 0.6044, 0.9648], ["O", 0.7846, 0.3643, 0.662], ["B", 0.2326, 0.8715, 0.6969], ["B", 0.0469, 0.3311, 0.6445], ["Si", 0.227, 0.054, 0.8085], ["O", 0.6535, 0.7279, 0.094], ["O", 0.4988, 0.5007, 0.2002], ["O", 0.7383, 0.3421, 0.0609], ["O", 0.3042, 0.6464, 0.864], ["O", 0.1465, 0.6105, 0.3455], ["O", 0.101, 0.2886, 0.3995], ["B", 0.3419, 0.7705, 0.1609], ["O", 0.0419, 0.5855, 0.544], ["O", 0.8079, 0.9619, 0.6444], ["Si", 0.3579, 0.6455, 0.9837], ["B", 0.3651, 0.1697, 0.5221], ["O", 0.9469, 0.0068, 0.9453], ["O", 0.6571, 0.358, 0.8491], ["O", 0.4534, 0.7789, 0.168], ["B", 0.9183, 0.9433, 0.6682], ["B", 0.5404, 0.2703, 0.5399], ["O", 0.4413, 0.5568, 0.5913], ["B", 0.0512, 0.0383, 0.9701], ["Si", 0.3837, 0.4629, 0.1472], ["O", 0.0969, 0.1017, 0.5004], ["O", 0.5493, 0.8988, 0.0227], ["O", 0.8488, 0.6682, 0.1636], ["O", 0.9253, 0.9043, 0.3217], ["Si", 0.0535, 0.1657, 0.3921], ["O", 0.5343, 0.0704, 0.8993], ["Si", 0.098, 0.6688, 0.4528], ["O", 0.6764, 0.6071, 0.2657], ["Si", 0.2989, 0.9428, 0.4893], ["B", 0.3443, 0.23, 0.1102], ["O", 0.2819, 0.9424, 0.7674], ["O", 0.4761, 0.4711, 0.7851], ["O", 0.0076, 0.7553, 0.2331], ["O", 0.0234, 0.6334, 0.0911], ["O", 0.8077, 0.1432, 0.0315], ["Si", 0.5248, 0.3816, 0.8673], ["O", 0.0096, 0.473, 0.9459], ["B", 0.1332, 0.6101, 0.6074], ["B", 0.8196, 0.5742, 0.8844], ["O", 0.1463, 0.3508, 0.5984], ["B", 0.4829, 0.8154, 0.5248], ["O", 0.9224, 0.163, 0.3972], ["B", 0.95, 0.3789, 0.9481], ["O", 0.0937, 0.1145, 0.279], ["O", 0.0054, 0.2271, 0.65], ["O", 0.9143, 0.8323, 0.6942], ["O", 0.5519, 0.4316, 0.9898], ["Si", 0.1976, 0.3318, 0.4787], ["O", 0.4799, 0.6959, 0.9737], ["O", 0.5518, 0.3021, 0.4332], ["Si", 0.8718, 0.4153, 0.7453], ["O", 0.4033, 0.8655, 0.4683], ["O", 0.2936, 0.7226, 0.0725], ["O", 0.4126, 0.1632, 0.0519], ["O", 0.4607, 0.2, 0.5697], ["Si", 0.8164, 0.1677, 0.3205], ["O", 0.72, 0.7826, 0.6801], ["O", 0.2463, 0.4435, 0.4342], ["O", 0.1863, 0.7821, 0.7406], ["B", 0.804, 0.8508, 0.673], ["O", 0.2873, 0.5, 0.2293], ["O", 0.1276, 0.0306, 0.8909], ["B", 0.6777, 0.3887, 0.6448], ["O", 0.9895, 0.4144, 0.6872], ["O", 0.773, 0.0457, 0.2918], ["O", 0.1805, 0.1191, 0.7032], ["O", 0.0998, 0.6633, 0.8977], ["Si", 0.837, 0.2581, 0.086], ["O", 0.7383, 0.8236, 0.2648], ["Si", 0.8173, 0.9296, 0.2483], ["Si", 0.8307, 0.0164, 0.0081], ["O", 0.358, 0.6168, 0.3953], ["O", 0.0038, 0.0096, 0.6694], ["O", 0.0259, 0.7746, 0.4226], ["O", 0.9474, 0.3152, 0.0394]]}, "structure_after_r2scan": {"lattice_angstrom": [[12.425, -0.045, -0.257], [-0.045, 12.183, 0.232], [-0.257, 0.232, 12.305]], "sites_fractional": [["Si", 0.6815, 0.4198, 0.9587], ["O", 0.3598, 0.0589, 0.5169], ["Si", 0.5968, 0.5021, 0.2962], ["O", 0.3142, 0.1154, 0.8709], ["O", 0.3584, 0.526, 0.035], ["O", 0.5685, 0.8852, 0.8176], ["B", 0.9566, 0.6828, 0.1614], ["O", 0.2989, 0.8163, 0.2474], ["O", 0.2242, 0.9828, 0.1824], ["O", 0.0715, 0.0827, 0.0646], ["Si", 0.2651, 0.5392, 0.3474], ["Si", 0.4245, 0.1541, 0.9301], ["O", 0.5991, 0.3252, 0.6199], ["O", 0.2337, 0.8972, 0.5858], ["Si", 0.1826, 0.6702, 0.8034], ["Si", 0.5394, 0.7738, 0.0666], ["B", 0.9926, 0.8116, 0.3219], ["O", 0.54, 0.8577, 0.613], ["O", 0.2404, 0.9453, 0.3728], ["O", 0.5531, 0.521, 0.4155], ["Si", 0.5914, 0.8007, 0.7239], ["Si", 0.1574, 0.0962, 0.1662], ["O", 0.5397, 0.6792, 0.7419], ["B", 0.2555, 0.9145, 0.2686], ["O", 0.8437, 0.2369, 0.2117], ["O", 0.2398, 0.1986, 0.1474], ["O", 0.2079, 0.6732, 0.546], ["O", 0.7183, 0.2135, 0.3807], ["O", 0.1579, 0.5763, 0.7148], ["O", 0.7249, 0.983, 0.9277], ["O", 0.8862, 0.6542, 0.9212], ["Si", 0.7344, 0.6987, 0.1996], ["O", 0.8404, 0.944, 0.1129], ["O", 0.2819, 0.2329, 0.4855], ["O", 0.7404, 0.5329, 0.9253], ["Si", 0.5236, 0.5562, 0.6974], ["O", 0.5342, 0.7204, 0.4813], ["O", 0.4404, 0.2782, 0.8816], ["O", 0.854, 0.5427, 0.7715], ["O", 0.3792, 0.3317, 0.1343], ["O", 0.6406, 0.5066, 0.6716], ["B", 0.6453, 0.2962, 0.3736], ["Si", 0.0681, 0.1086, 0.6214], ["O", 0.6588, 0.3849, 0.3038], ["O", 0.8937, 0.3491, 0.8595], ["Si", 0.5952, 0.964, 0.9178], ["Si", 0.4718, 0.6043, 0.4678], ["Si", 0.0036, 0.6089, 0.9636], ["O", 0.778, 0.3708, 0.6675], ["B", 0.2283, 0.8717, 0.6941], ["B", 0.0423, 0.3262, 0.6339], ["Si", 0.2197, 0.0499, 0.8104], ["O", 0.6555, 0.7203, 0.094], ["O", 0.4982, 0.4991, 0.2061], ["O", 0.7452, 0.3509, 0.0532], ["O", 0.2979, 0.6568, 0.8683], ["O", 0.1551, 0.611, 0.3435], ["O", 0.0966, 0.2874, 0.3922], ["B", 0.3523, 0.7741, 0.164], ["O", 0.0498, 0.5844, 0.5394], ["O", 0.8067, 0.9595, 0.6664], ["Si", 0.3564, 0.6517, 0.9875], ["B", 0.3641, 0.1692, 0.5258], ["O", 0.9406, 0.0116, 0.9388], ["O", 0.6428, 0.3509, 0.85], ["O", 0.4634, 0.7762, 0.1715], ["B", 0.9174, 0.9372, 0.677], ["B", 0.537, 0.2758, 0.5434], ["O", 0.4449, 0.5586, 0.5891], ["B", 0.0458, 0.0402, 0.965], ["Si", 0.3833, 0.462, 0.151], ["O", 0.0972, 0.0953, 0.4953], ["O", 0.556, 0.9, 0.0266], ["O", 0.8498, 0.6557, 0.1636], ["O", 0.9336, 0.9056, 0.3162], ["Si", 0.0518, 0.1619, 0.3853], ["O", 0.5266, 0.0774, 0.9078], ["Si", 0.111, 0.6665, 0.4498], ["O", 0.6809, 0.6009, 0.2713], ["Si", 0.3077, 0.942, 0.4887], ["B", 0.3394, 0.2299, 0.1134], ["O", 0.2727, 0.9387, 0.7714], ["O", 0.4673, 0.4751, 0.7865], ["O", 0.0036, 0.753, 0.2318], ["O", 0.0217, 0.639, 0.0889], ["O", 0.8075, 0.1474, 0.0264], ["Si", 0.5159, 0.3835, 0.8721], ["O", 0.0097, 0.4768, 0.9506], ["B", 0.1396, 0.6058, 0.6084], ["B", 0.8234, 0.5786, 0.8691], ["O", 0.1399, 0.3501, 0.5905], ["B", 0.4935, 0.8139, 0.5219], ["O", 0.9226, 0.1551, 0.392], ["B", 0.9529, 0.3806, 0.9503], ["O", 0.0893, 0.1145, 0.2728], ["O", 0.0011, 0.221, 0.6347], ["O", 0.9148, 0.8259, 0.7105], ["O", 0.5553, 0.4396, 0.988], ["Si", 0.1929, 0.3274, 0.4756], ["O", 0.4769, 0.7016, 0.9757], ["O", 0.5562, 0.2862, 0.4347], ["Si", 0.8769, 0.4169, 0.7414], ["O", 0.4053, 0.8589, 0.4716], ["O", 0.2991, 0.7268, 0.0774], ["O", 0.4021, 0.1593, 0.0587], ["O", 0.4516, 0.2154, 0.5772], ["Si", 0.8139, 0.1607, 0.3164], ["O", 0.7211, 0.7815, 0.7209], ["O", 0.2504, 0.4373, 0.4324], ["O", 0.1741, 0.7822, 0.7307], ["B", 0.8044, 0.8481, 0.7014], ["O", 0.2882, 0.4965, 0.229], ["O", 0.1213, 0.0264, 0.8899], ["B", 0.6724, 0.4008, 0.6544], ["O", 0.9868, 0.4071, 0.6783], ["O", 0.7731, 0.0383, 0.2845], ["O", 0.1745, 0.1167, 0.7015], ["O", 0.0956, 0.6669, 0.8954], ["Si", 0.8376, 0.2606, 0.0831], ["O", 0.7496, 0.8154, 0.2605], ["Si", 0.8227, 0.9261, 0.2424], ["Si", 0.8285, 0.0208, 0.0021], ["O", 0.3648, 0.6137, 0.3902], ["O", 0.0028, 0.0009, 0.6609], ["O", 0.0436, 0.7768, 0.4175], ["O", 0.9498, 0.3148, 0.0428]]}, "run_times": ["r²SCAN and HSE06 on the channel in our DFT code, 2 runs (3 to 12 atoms): 22 to 28 s each on 16 vCPUs (AMD EPYC, Intel Xeon).", "melt, quench and vibrations of the glass with PET-MAD, 6 runs (126 atoms): 2,717 to 3,313 s each on 4 vCPUs (AMD EPYC).", "r²SCAN relaxation of the glass in our DFT code, 6 runs (126 atoms): 132 to 753 s each on 16 vCPUs (AMD EPYC, Intel Xeon).", "levels of the glass in our DFT code, once with HSE06 and twice with dielectric-dependent PBE0, 6 runs (126 atoms): 256 to 640 s each on 16 vCPUs (AMD EPYC, Intel Xeon).", "melt and quench of the film with PET-MAD, 16 runs (152 atoms): 2,325 to 2,898 s each on 4 vCPUs (AMD EPYC).", "relaxation of the sheet on the film with PET-MAD and D3, 16 runs (188 atoms): 467 to 766 s each on 4 vCPUs (AMD EPYC).", "r²SCAN+rVV10 relaxation of the stack in our DFT code, 16 runs (188 atoms): 66 to 157 s each on 16 vCPUs (AMD EPYC, Intel Xeon)."]}